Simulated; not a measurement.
{"formula": "RbGeVSe3", "space_group": "P2_1/m", "property": "magnetic ground state among collinear orders", "method": {"name": "r²SCAN+rVV10", "program": "dft", "known_error": "On insulators without a U in our tests, it told rightly whether a magnet has a net moment or is an antiferromagnet in 124 of 135, missed measured ordered moments by 0.4 μB on average, and gave an order to 9 of 22 that really have none. Its competing phases and elements may have used any of our builds. Put on one zero, their energies agreed within 0.13 meV per atom in nine of ten, but about one magnetic run in fifty ended in another state."}, "notes": ["The moments are spins alone, and a site's is that within a sphere whose radius is about 0.4 of its atom's shortest bond.", "A label such as Se1 counts that element's sites, in the structure's order."], "caution": "Some of these results are doubtful; see the notes after them.", "values": {"magnetic_order": "ferromagnetic", "kind_of_order_is_decided_in_this_method": false, "net_moment_μB_per_formula_unit": 2.0, "magnetisation_T": 0.15, "site_moments_μB": {"V": 1.86, "Se1": -0.12, "Se2": -0.04, "Se3": -0.03}, "list_of_orders": [{"order": "parallel spins", "energy_meV_per_magnetic_atom": 0}, {"order": "spins opposed in none of the V–V pairs at 3.25 Å, none at 8.12 Å and all at 8.50 Å", "energy_meV_per_magnetic_atom": 0.3}, {"order": "spins opposed in none of the V–V pairs at 3.25 Å, all at 8.12 Å and none at 8.50 Å", "energy_meV_per_magnetic_atom": 3.5}, {"order": "spins opposed in none of the V–V pairs at 3.25 Å, all at 8.12 Å and all at 8.50 Å", "energy_meV_per_magnetic_atom": 3.8}, {"order": "spins opposed in all of the V–V pairs at 3.25 Å, all at 8.12 Å and all at 8.50 Å", "energy_meV_per_magnetic_atom": 198}]}, "structure": {"cell": {"a": 8.551, "b": 3.8, "c": 10.493, "beta": 113.11}, "sites": [["Rb", "2e", 0.058, 0.25, 0.2695], ["Ge", "2e", 0.428, 0.25, 0.558], ["V", "2e", 0.5248, 0.25, 0.1324], ["Se", "2e", 0.2947, 0.25, 0.9031], ["Se", "2e", 0.6371, 0.25, 0.7933], ["Se", "2e", 0.749, 0.25, 0.4016]], "relaxed_in": "r²SCAN+rVV10", "starting_structure": "a calculated one from the Open Quantum Materials Database"}, "ground_state": {"method": "r²SCAN+rVV10", "program": "dft", "energy_above_hull_meV_per_atom": 31}, "notes_on_the_results": {"notes": ["By their coarse meshes of k-points, the list's energies can be several meV off.", "The magnetic order is undecided, since the lowest states are too close to rank with confidence. One of them has opposed spins and no net moment, and the values are for another.", "This is the lowest state found from 12 collinear starts. The list's distances and energies, per V, are from rougher runs with fewer k-points, on the structure relaxed from parallel spins. With the full k-points, and relaxed only where that promised a gain, the best other state lies 0.3 meV per V higher. In the rougher runs, an opposed order at +3.5 meV per V has a gap in r²SCAN+rVV10 that is 0.08 eV wider than parallel spins'. The list leaves out further states, from +75 up.", "Calculated moments can open a gap as narrow as this crystal's in one that is really a metal, as r²SCAN's do in TaSe₂, though a real gap may also be wider."]}}